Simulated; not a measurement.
{"material": "amorphous SiO₂/largely crystalline HfO₂ with an oxide layer of 75% Sm and 25% Al", "family": "dipole layers between amorphous silica and largely crystalline hafnia", "design": {"dopant": "Sm", "codopant": "Al", "share": 25}, "added_cations_1e14_per_cm2": {"Al": 1.81, "Sm": 5.44}, "method": "Learned potentials made this structure. NEP89 quenched the two films, and PET-MAD relaxed them, and then, with every mass set to 25 u, melted the middle of the stack at 5000 K, held it at 3200 K for 4.5 ps, cooled it to 1400 K in 9 ps and then to 100 K, and relaxed it. r²SCAN in our DFT code at 500 eV (PAW, Γ point, dipole correction) then relaxed it for up to 12 steps, towards 0.12 eV/Å. Atoms tagged 0 stayed where the potentials put them, and those tagged 2 moved as one body. The undoped stacks' and crystalline oxides' values were calculated beforehand in our DFT code, with the same PAW files. A threshold shift is the vacuum step of a blank, which is the same stack with a layer of HfO₂, less this stack's. The learned potential is poor for open 4f shells, so it melted Y in place of Sm, and only the DFT relaxation tells the two apart. There Sm is trivalent, with its 4f electrons held in the core, so their levels are left out of the gap.", "check_against_measurements": "This method missed its check: for six elements, differences between mean shifts were 0.32 V off, where 0.25 was allowed and predicting no change gives 0.44. That supports a large change's direction, and not its size. The other quantities are unchecked. Measured with Al alone, in other stacks: +40 mV for each 10¹⁴/cm² (Suarez-Segovia et al., IEEE Electron Device Letters), and +0.12 V for 0.56 nm of its oxide (Zheng et al., IEEE Transactions on Electron Devices, 2022). No measured shift was compared for Sm.", "limits": "There is no silicon channel, gate metal or fixed charge, and the layer was put at the interface by hand. The potentials have no explicit long-range electrostatics. PET-MAD's energies favour large dipoles more than r²SCAN's do, so it probably exaggerates differences between layers. The slab's free faces can set its gap. The melt's height is fixed by an assumed volume for each oxide, which the added thickness mostly repeats.", "note": "This is one small glass. Its step scatters from glass to glass by 0.6 to 1.2 V, depending on the layer, so only the mean of many is a prediction. A state's shares are as our DFT code divides it among the atoms, and another division would give other shares.", "caution": "Some of these results are doubtful; see the notes after them.", "zero_of_the_shifts": "The blank only adds HfO₂ to HfO₂, which should shift nothing, yet its vacuum step lies 0.26 ± 0.05 V from that of the stack with no layer, for an unknown cause. So the zero of these shifts is unsure by about that much, and those from the blank were mostly more negative than the measured ones.", "threshold_shift_of_all_cells_V": {"mean": -0.41, "standard_error": 0.08, "cells": 128, "mean_from_the_stack_with_no_layer": -0.145}, "r2SCAN": {"vacuum_step_hafnia_less_silica_eV": 0.67, "slab_gap_eV": 3.46, "highest_filled_state_shares": {"O": 0.96, "Si": 0.0, "Hf": 0.04, "Sm": 0.0, "Al": 0.0}, "lowest_empty_state_shares": {"O": 0.69, "Si": 0.26, "Hf": 0.01, "Sm": 0.04, "Al": 0.01}, "threshold_shift_V": -2.195, "largest_force_left_eV_per_angstrom": 0.113, "dopants": {"Al": {"effective_coordination_number": 3.97, "oxygen_bond_angstrom": 1.762, "share_of_its_oxygens_on_Si": 0.38, "share_of_its_oxygens_on_Hf": 0.5}, "Sm": {"effective_coordination_number": 5.4, "oxygen_bond_angstrom": 2.333, "share_of_its_oxygens_on_Si": 0.39, "share_of_its_oxygens_on_Hf": 0.64}}, "Si_O_Si_bridges": 42, "oxygens_on_one_Si": 12, "O_O_bonds": 0}, "structure_from_the_learned_potentials": {"cell_angstrom": [10.5, 10.5, 29.0], "elements": "O Si Si O O O Si O O O O Si O Si Si O Si Si O O O Si Si O O O O O O O O O Si O O O Si Si O O O Si O O O O Si O Si O Si O O O O Si O O Si Si O O Si Si O O Si O Si O O O Hf O O Hf O O Hf O O O Hf Hf Hf O O Hf O O Hf O O Hf O O O Hf O O O O O O Hf Hf O O O O O O O O O O O Hf Hf O O O O O O Hf Hf O O Hf O O Hf Hf Hf O O O O Hf O Hf Hf Hf Sm Sm Sm O Sm O Al Sm O O Sm O O O Al O O O O O", "tags": "11011110011110101111101110110111100101000000001100000110011111001001000012212211222112212211122211111112211121121222122111212212221122222111122111111111111111111111", "positions_angstrom": [[1.464, 2.562, 9.662], [1.768, 8.079, 9.336], [0.545, 3.571, 8.793], [1.164, 3.553, 12.198], [0.002, 4.653, 9.863], [6.547, 2.497, 11.872], [4.974, 1.981, 11.796], [4.433, 6.752, 5.206], [5.133, 9.379, 5.702], [9.942, 10.407, 10.584], [4.816, 5.448, 9.476], [9.36, 5.372, 10.748], [5.736, 5.71, 17.815], [8.955, 9.348, 6.842], [4.0, 8.763, 11.257], [5.259, 4.156, 5.262], [0.542, 7.504, 11.736], [5.951, 5.207, 14.622], [1.766, 6.531, 12.182], [5.073, 1.123, 10.406], [8.673, 4.136, 11.57], [8.358, 6.497, 8.096], [3.637, 9.571, 14.286], [2.707, 4.784, 13.843], [3.569, 2.902, 11.387], [4.256, 7.725, 7.643], [8.619, 6.368, 9.7], [9.864, 6.333, 11.984], [6.817, 6.023, 8.02], [3.809, 9.595, 12.649], [0.493, 8.967, 12.453], [4.384, 7.295, 11.66], [5.744, 10.464, 9.461], [9.848, 2.943, 7.818], [9.446, 10.3, 8.056], [5.061, 9.704, 15.073], [4.066, 5.213, 5.64], [1.915, 2.487, 11.237], [5.896, 3.523, 7.672], [5.955, 1.586, 5.747], [10.474, 4.151, 5.529], [6.244, 3.152, 6.126], [1.408, 8.662, 7.879], [2.59, 8.597, 5.639], [10.284, 9.016, 5.917], [8.441, 7.936, 7.416], [7.699, 3.037, 10.868], [8.526, 1.941, 9.99], [6.064, 0.06, 6.36], [7.864, 3.404, 5.94], [1.165, 8.214, 6.346], [2.559, 4.74, 5.192], [1.379, 4.453, 7.695], [7.349, 10.253, 9.604], [1.61, 0.97, 11.753], [1.242, 4.994, 6.144], [0.971, 6.608, 6.175], [2.524, 6.625, 9.233], [0.226, 0.055, 12.002], [8.839, 0.375, 9.507], [5.136, 9.157, 10.155], [6.929, 4.044, 9.887], [9.262, 3.897, 6.604], [3.867, 6.323, 8.433], [2.629, 8.991, 10.35], [5.434, 0.229, 7.86], [4.122, 8.143, 6.045], [0.411, 7.744, 10.135], [6.134, 4.733, 8.733], [9.126, 5.378, 7.246], [7.634, 10.082, 6.203], [3.843, 5.244, 7.239], [6.131, 10.065, 19.569], [5.62, 7.463, 21.991], [5.619, 10.186, 21.798], [1.439, 9.44, 16.282], [9.12, 7.463, 21.99], [7.372, 4.977, 23.752], [9.194, 5.322, 19.31], [4.646, 1.667, 13.342], [9.122, 10.186, 21.798], [0.369, 2.536, 23.802], [9.12, 3.684, 23.379], [9.008, 2.201, 19.696], [3.966, 1.53, 18.101], [3.869, 4.977, 23.753], [9.118, 2.212, 21.99], [2.229, 6.253, 15.493], [3.869, 7.785, 23.805], [7.369, 2.535, 23.808], [9.8, 8.364, 19.529], [9.736, 4.815, 17.273], [0.091, 9.647, 18.148], [9.121, 8.933, 23.381], [0.37, 7.785, 23.804], [0.37, 10.228, 23.755], [7.682, 3.786, 19.432], [0.449, 3.181, 17.408], [5.072, 8.52, 18.648], [10.283, 10.237, 15.602], [4.656, 3.417, 18.624], [9.134, 7.113, 18.218], [7.396, 6.214, 20.153], [0.369, 4.978, 23.753], [2.12, 3.683, 23.379], [5.925, 4.927, 19.661], [1.946, 1.929, 18.242], [7.934, 9.312, 19.184], [7.37, 10.226, 23.755], [0.406, 5.734, 14.572], [5.842, 0.601, 17.825], [9.121, 4.937, 21.795], [7.311, 1.151, 20.196], [2.12, 10.186, 21.798], [5.62, 4.937, 21.796], [5.62, 2.212, 21.992], [10.409, 3.658, 19.424], [5.62, 3.684, 23.38], [7.369, 6.348, 22.279], [3.175, 6.478, 17.348], [4.036, 2.276, 16.207], [2.293, 4.258, 16.422], [2.12, 2.211, 21.99], [7.798, 8.444, 16.28], [3.87, 2.536, 23.805], [3.869, 1.097, 22.281], [4.384, 4.462, 16.884], [7.37, 7.785, 23.806], [2.119, 4.937, 21.796], [2.12, 8.933, 23.38], [2.811, 10.083, 17.656], [1.756, 8.536, 19.623], [0.369, 6.347, 22.278], [5.621, 8.933, 23.381], [0.368, 1.097, 22.28], [2.119, 7.463, 21.988], [3.87, 10.227, 23.756], [5.696, 4.956, 13.072], [0.179, 0.962, 20.206], [1.804, 0.038, 19.494], [0.068, 6.541, 20.18], [7.369, 1.097, 22.281], [3.869, 6.348, 22.278], [3.378, 7.53, 18.985], [3.952, 5.344, 11.979], [8.591, 10.259, 17.094], [2.485, 2.541, 14.664], [2.85, 8.236, 14.912], [9.237, 6.604, 16.026], [2.522, 0.189, 14.788], [9.721, 1.196, 14.772], [5.914, 1.407, 15.212], [9.427, 1.824, 17.8], [0.4, 2.412, 15.415], [5.851, 7.721, 16.439], [4.604, 5.995, 15.316], [5.855, 3.813, 15.511], [4.125, 6.148, 20.129], [1.086, 5.107, 13.088], [8.04, 1.176, 15.332], [9.884, 0.868, 13.074], [3.842, 0.657, 19.968], [7.167, 6.138, 15.125], [0.843, 7.534, 16.344]]}, "structure_after_r2SCAN": {"cell_angstrom": [10.5, 10.5, 29.0], "elements": "O Si Si O O O Si O O O O Si O Si Si O Si Si O O O Si Si O O O O O O O O O Si O O O Si Si O O O Si O O O O Si O Si O Si O O O O Si O O Si Si O O Si Si O O Si O Si O O O Hf O O Hf O O Hf O O O Hf Hf Hf O O Hf O O Hf O O Hf O O O Hf O O O O O O Hf Hf O O O O O O O O O O O Hf Hf O O O O O O Hf Hf O O Hf O O Hf Hf Hf O O O O Hf O Hf Hf Hf Sm Sm Sm O Sm O Al Sm O O Sm O O O Al O O O O O", "tags": "11011110011110101111101110110111100101000000001100000110011111001001000012212211222112212211122211111112211121121222122111212212221122222111122111111111111111111111", "positions_angstrom": [[1.486, 2.531, 9.596], [1.773, 8.046, 9.323], [0.545, 3.571, 8.793], [1.239, 3.425, 12.121], [0.018, 4.646, 9.871], [6.608, 2.341, 11.801], [5.023, 1.851, 11.729], [4.433, 6.752, 5.206], [5.133, 9.379, 5.702], [9.957, 10.337, 10.581], [4.82, 5.44, 9.447], [9.365, 5.362, 10.756], [6.1, 5.374, 17.714], [8.955, 9.348, 6.842], [4.065, 8.678, 11.18], [5.259, 4.156, 5.262], [0.576, 7.402, 11.72], [6.175, 4.974, 14.487], [1.786, 6.386, 12.088], [5.092, 1.013, 10.346], [8.679, 4.102, 11.537], [8.358, 6.497, 8.096], [3.818, 9.327, 14.212], [2.895, 4.623, 13.737], [3.624, 2.757, 11.297], [4.256, 7.725, 7.643], [8.621, 6.34, 9.689], [9.828, 6.342, 11.976], [6.817, 6.023, 8.02], [3.904, 9.489, 12.571], [0.598, 8.874, 12.415], [4.453, 7.215, 11.567], [5.785, 10.38, 9.427], [9.848, 2.943, 7.818], [9.446, 10.3, 8.056], [5.289, 9.458, 14.892], [4.066, 5.213, 5.64], [1.975, 2.371, 11.155], [5.896, 3.523, 7.672], [5.955, 1.586, 5.747], [10.474, 4.151, 5.529], [6.244, 3.152, 6.126], [1.408, 8.662, 7.879], [2.59, 8.597, 5.639], [10.284, 9.016, 5.917], [8.441, 7.936, 7.416], [7.723, 2.998, 10.837], [8.577, 1.92, 9.956], [6.064, 0.06, 6.36], [7.864, 3.404, 5.94], [1.165, 8.214, 6.346], [2.559, 4.74, 5.192], [1.379, 4.453, 7.695], [7.385, 10.214, 9.591], [1.697, 0.84, 11.618], [1.242, 4.994, 6.144], [0.971, 6.608, 6.175], [2.501, 6.583, 9.186], [0.324, -0.05, 11.959], [8.87, 0.344, 9.517], [5.198, 9.045, 10.062], [6.89, 4.0, 9.891], [9.262, 3.897, 6.604], [3.867, 6.323, 8.433], [2.692, 8.938, 10.29], [5.434, 0.229, 7.86], [4.122, 8.143, 6.045], [0.43, 7.699, 10.122], [6.134, 4.733, 8.733], [9.126, 5.378, 7.246], [7.634, 10.082, 6.203], [3.843, 5.244, 7.239], [6.464, 9.689, 19.542], [6.044, 7.058, 21.896], [6.043, 9.781, 21.703], [1.67, 9.168, 16.289], [9.544, 7.057, 21.895], [7.796, 4.572, 23.658], [9.58, 5.001, 19.23], [4.719, 1.509, 13.253], [9.546, 9.781, 21.703], [0.793, 2.131, 23.708], [9.544, 3.279, 23.284], [9.404, 1.902, 19.665], [4.36, 1.204, 18.042], [4.293, 4.572, 23.658], [9.542, 1.807, 21.895], [2.51, 5.985, 15.466], [4.293, 7.38, 23.71], [7.793, 2.13, 23.713], [10.175, 8.033, 19.495], [10.098, 4.496, 17.235], [0.413, 9.333, 18.073], [9.545, 8.528, 23.286], [0.794, 7.38, 23.709], [0.795, 9.822, 23.66], [8.069, 3.444, 19.331], [0.828, 2.883, 17.404], [5.322, 8.179, 18.676], [10.536, 9.943, 15.521], [5.052, 3.086, 18.544], [9.487, 6.814, 18.174], [7.788, 5.853, 20.064], [0.793, 4.572, 23.658], [2.544, 3.278, 23.284], [6.317, 4.576, 19.564], [2.354, 1.627, 18.208], [8.237, 8.883, 19.219], [7.794, 9.821, 23.66], [0.635, 5.504, 14.528], [6.206, 0.191, 17.726], [9.546, 4.532, 21.7], [7.733, 0.773, 20.078], [2.545, 9.78, 21.703], [6.044, 4.532, 21.702], [6.044, 1.807, 21.897], [10.816, 3.347, 19.389], [6.044, 3.278, 23.285], [7.793, 5.943, 22.184], [3.539, 6.166, 17.299], [4.367, 2.003, 16.175], [2.612, 3.986, 16.354], [2.544, 1.806, 21.895], [8.027, 8.174, 16.193], [4.294, 2.131, 23.711], [4.294, 0.692, 22.186], [4.723, 4.168, 16.827], [7.794, 7.38, 23.712], [2.543, 4.532, 21.701], [2.544, 8.528, 23.285], [3.148, 9.785, 17.578], [2.062, 8.214, 19.544], [0.793, 5.942, 22.184], [6.045, 8.528, 23.286], [0.792, 0.692, 22.185], [2.544, 7.058, 21.893], [4.294, 9.822, 23.661], [5.919, 4.77, 12.926], [0.58, 0.61, 20.12], [2.207, -0.284, 19.441], [0.479, 6.196, 20.084], [7.793, 0.692, 22.186], [4.293, 5.943, 22.184], [3.671, 7.14, 18.987], [4.104, 5.194, 11.883], [8.81, 10.0, 17.125], [2.762, 2.31, 14.59], [3.124, 7.95, 14.814], [9.461, 6.315, 15.949], [2.734, -0.078, 14.778], [10.008, 0.96, 14.791], [6.204, 1.13, 15.073], [9.845, 1.531, 17.776], [0.683, 2.15, 15.406], [6.011, 7.505, 16.363], [4.822, 5.698, 15.206], [6.108, 3.568, 15.342], [4.505, 5.75, 20.047], [1.276, 4.935, 13.044], [8.346, 0.985, 15.337], [10.056, 0.775, 13.063], [4.27, 0.313, 19.905], [7.375, 5.91, 14.967], [1.176, 7.245, 16.332]]}, "notes_on_the_results": {"known_limit": "Where our DFT code holds a lanthanide's 4f shell in the core, it uses pslibrary's PAW files with an added f projector. That projector was set by agreement with VASP, so a repeat in VASP isn't wholly independent. "}, "run_times": ["melt and quench of 2 cells with the learned potential PET-MAD, 64 runs (164 atoms): 2,030 to 4,439 s each on 4 vCPUs (AMD EPYC, Intel Xeon).", "r²SCAN relaxation in our DFT code, 128 runs (164 atoms): 111 to 1,265 s each on 16 vCPUs (AMD EPYC, Intel Xeon).", "HSE06 single point in our DFT code, 4 runs (164 atoms): 467 to 897 s each on 16 vCPUs (AMD EPYC, Intel Xeon)."]}